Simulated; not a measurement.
{"material": "monolayer HfSe₂ on Al(110)", "family": "contacts to monolayer semiconductors", "design": {"channel": "HfSe2", "contact": "Al", "face": "(110)"}, "system": "monolayer HfSe₂ on Al(110)", "channel": "HfSe₂", "contact": "Al", "contact_structure": "fcc", "contact_face": "(110)", "method": "One unstrained sheet on a slab of the contact, relaxed in r²SCAN+rVV10 by our DFT code, with 0.1 eV of Gaussian smearing, from a structure that the learned potential PET-MAD had chosen and relaxed. The Fermi level and the electrostatic potential are from r²SCAN+rVV10 single points in our DFT code. The work of separation is from r²SCAN+rVV10 single points on the whole and its two parts, in our DFT code. The free sheet's HSE06 band edges, from our DFT code, with corrections for spin–orbit coupling and the k-mesh from r²SCAN+rVV10 in VASP 6.6.1 (our patched build), are placed by the electrostatic potential at the sheet's innermost atoms. The values are the cells' weighted mean. The sheet can shift the work function even of this contact's underside, so that is taken from a single point on each bare slab, with the contact's atoms left in place, in r²SCAN+rVV10 in our DFT code. The change in the vacuum level is counted from that bare underside too, so it includes any change that the sheet makes by moving the contact's top atoms.", "check_against_measurements": {"summary": "Against published spectra of 18 monolayers on clean conductors (such as those of Bruix et al.), hole barriers were 0.20 eV off (root mean square, and 0.64 at worst), and the change from one channel to another 0.13 eV off, while three monolayer transistors' electron barriers (Xing et al. and Liu et al.) were 0.16 to 0.63 eV under the calculated ones. The change from one contact to another is much less sure: in those spectra it was 0.23 eV off, no better than predicting no change (0.20), and in devices, mostly of thicker flakes that were calculated as one sheet, it was 0.34 eV off against 0.42, a gain that rests on one laboratory's series, with only 5 of 14 large calculated changes measured at half their size or more. One more measured contact gave no result, as its relaxation didn't settle. A later comparison, with one spectrum each of MoSSe, WSSe, PtTe₂, phosphorene, arsenene and PbI₂ (such as that of Sakano et al.), was worse: their hole barriers were 0.38 eV off (0.73 for phosphorene), and a change of channel 0.41 eV, against 0.73 for predicting none. Beyond those, only the dichalcogenides of Mo and W, PtSe₂, InSe and GaSe were compared. The other properties, the metallic compounds and most of the other contacts weren't.", "properties": {"electron barrier": {"bar": "missed, with an error of 0.23 eV in a change of contact in spectra, against 0.20 for predicting no change, though it met the bar in devices and, over all the spectra, for a change of channel", "least_change_taken_as_resolved": "0.45 eV"}, "hole barrier": {"bar": "missed, with an error of 0.23 eV in a change of contact in spectra, against 0.20 for predicting no change, though it met the bar in devices and, over all the spectra, for a change of channel", "least_change_taken_as_resolved": "0.45 eV"}}, "failed": {"a barrier's change between two contacts, against spectra": "an error in a change of 0.23 eV, against a bar of 0.40 and 0.20 for predicting no change, though it beat that against devices"}}, "limits": "This is an ideal, clean and static contact to an undoped sheet, unlike a metal that is evaporated straight onto one. The free sheet's edges are moved rigidly, which leaves out the contact's screening of the gap and the mixing of their states. Barriers read from transistors can be far lower. Only pure Fe, Co and Ni have spin, and no charge density wave is looked for, though a contact's free top layer can relax into one. A thin slab's work function and the change in its vacuum level swing with its thickness, and the sheet can settle differently on each slab. Here the two slabs' changes are 0.05 eV apart (1.3% of the work function).", "definitions": "The electron barrier is the sheet's conduction edge less the Fermi level, and the hole barrier the Fermi level less its valence edge. The spacing is between the two facing planes of atoms. The work of separation parts the two without letting either relax.", "free_sheet": {"structure": "1T", "lattice_A": [3.754, 3.754], "ionisation_energy_eV": 5.908, "electron_affinity_eV": 4.772}, "values": {"electron_barrier_eV": null, "hole_barrier_eV": null, "work_function_of_slab_underside_eV": 3.997, "vacuum_level_change_on_adding_sheet_eV": 0.827, "rigid_work_of_separation_J_per_m2": 0.638, "spacing_between_outer_planes_A": 2.579}, "cells": [{"contact_thickness": "6 planes", "contact_strains": [0.0187, -0.0108], "area_A2": 158.7, "weight": 0.5, "values": {"electron_barrier_eV": null, "hole_barrier_eV": null, "work_function_of_slab_underside_eV": 3.941, "vacuum_level_change_on_adding_sheet_eV": 0.854, "rigid_work_of_separation_J_per_m2": 0.691, "spacing_between_outer_planes_A": 2.541}, "largest_force_eV_per_A": 0.009, "structure_from_learned_potential": {"cell_A": [[-1.877, 9.754, 0.0], [-15.018, -6.503, 0.0], [0.0, 0.0, 26.684]], "symbols": ["Hf", "Se", "Se", "Hf", "Se", "Se", "Hf", "Se", "Se", "Hf", "Se", "Se", "Hf", "Se", "Se", "Hf", "Se", "Se", "Hf", "Se", "Se", "Hf", "Se", "Se", "Hf", "Se", "Se", "Hf", "Se", "Se", "Hf", "Se", "Se", "Hf", "Se", "Se", "Hf", "Se", "Se", "Al", "Al", "Al", "Al", "Al", "Al", "Al", "Al", "Al", "Al", "Al", "Al", "Al", "Al", "Al", "Al", "Al", "Al", "Al", "Al", "Al", "Al", "Al", "Al", "Al", "Al", "Al", "Al", "Al", "Al", "Al", "Al", "Al", "Al", "Al", "Al", "Al", "Al", "Al", "Al", "Al", "Al", "Al", "Al", "Al", "Al", "Al", "Al", "Al", "Al", "Al", "Al", "Al", "Al", "Al", "Al", "Al", "Al", "Al", "Al", "Al", "Al", "Al", "Al", "Al", "Al", "Al", "Al", "Al", "Al", "Al", "Al", "Al", "Al", "Al", "Al", "Al", "Al", "Al", "Al", "Al", "Al", "Al", "Al"], "positions_A": [[-14.652, -3.457, 18.14], [-14.638, -1.282, 19.674], [-12.82, -2.347, 16.516], [-16.499, -0.175, 18.13], [-16.496, 1.978, 19.684], [-14.649, 0.938, 16.498], [-10.883, -3.421, 18.087], [-10.882, -1.243, 19.612], [-9.029, -2.351, 16.449], [-12.804, -0.16, 18.116], [-12.756, 2.001, 19.656], [-10.968, 0.922, 16.479], [-14.631, 3.091, 18.124], [-14.625, 5.253, 19.664], [-12.801, 4.188, 16.464], [-9.009, -0.189, 18.04], [-9.026, 1.987, 19.575], [-7.114, 0.876, 16.451], [-10.928, 3.104, 18.065], [-10.88, 5.253, 19.62], [-9.048, 4.16, 16.436], [-5.254, -0.195, 18.06], [-5.262, 1.966, 19.61], [-3.306, 0.879, 16.504], [-7.13, 3.039, 18.048], [-7.158, 5.209, 19.594], [-5.214, 4.1, 16.476], [-9.028, 6.321, 18.039], [-9.014, 8.485, 19.589], [-7.075, 7.378, 16.466], [-1.481, -0.245, 18.136], [-1.508, 1.945, 19.659], [0.361, 0.866, 16.517], [-3.361, 3.063, 18.104], [-3.36, 5.212, 19.666], [-1.462, 4.159, 16.514], [-5.232, 6.256, 18.11], [-5.273, 8.449, 19.629], [-3.353, 7.337, 16.5], [0.011, 0.076, 13.952], [-0.998, 4.861, 13.952], [-2.635, 1.198, 13.937], [-3.516, 6.164, 13.93], [-5.144, 2.416, 13.836], [-6.745, -1.372, 13.786], [-6.098, 7.253, 13.901], [-7.64, 3.502, 13.831], [-9.211, -0.277, 13.834], [-10.825, -4.049, 13.911], [-10.181, 4.611, 13.859], [-11.751, 0.896, 13.92], [-13.359, -2.779, 13.947], [-14.358, 2.008, 13.951], [-12.932, -5.23, 12.674], [-13.889, -0.384, 12.683], [-0.48, 2.464, 12.691], [-1.42, 7.336, 12.666], [-3.039, 3.637, 12.659], [-4.652, -0.092, 12.648], [-3.964, 8.555, 12.676], [-5.561, 4.851, 12.639], [-7.177, 1.074, 12.59], [-8.806, -2.719, 12.606], [-8.129, 5.925, 12.646], [-9.713, 2.195, 12.657], [-11.315, -1.526, 12.671], [-12.286, 3.296, 12.654], [-10.861, -3.948, 11.103], [-11.8, 0.929, 11.103], [-13.409, -2.787, 11.103], [-14.347, 2.09, 11.103], [-0.939, 4.877, 11.103], [-2.548, 1.161, 11.103], [0.0, 0.0, 11.103], [-3.486, 6.038, 11.103], [-5.095, 2.322, 11.103], [-6.704, -1.394, 11.103], [-6.034, 7.2, 11.103], [-7.643, 3.484, 11.103], [-9.252, -0.232, 11.103], [-10.191, 4.645, 11.103], [-8.783, -2.671, 9.789], [-9.721, 2.206, 9.789], [-11.33, -1.51, 9.789], [-12.269, 3.368, 9.789], [-13.878, -0.348, 9.789], [-0.469, 2.439, 9.789], [-12.94, -5.226, 9.789], [-1.408, 7.316, 9.789], [-3.017, 3.6, 9.789], [-4.626, -0.116, 9.789], [-3.956, 8.477, 9.789], [-5.565, 4.761, 9.789], [-7.174, 1.045, 9.789], [-8.112, 5.922, 9.789], [-6.704, -1.394, 8.282], [-7.643, 3.484, 8.282], [-9.252, -0.232, 8.282], [-10.191, 4.645, 8.282], [-11.8, 0.929, 8.282], [-13.409, -2.787, 8.282], [-10.861, -3.948, 8.282], [-14.347, 2.09, 8.282], [-0.939, 4.877, 8.282], [-2.548, 1.161, 8.282], [0.0, 0.0, 8.282], [-3.486, 6.038, 8.282], [-5.095, 2.322, 8.282], [-6.034, 7.2, 8.282], [-4.626, -0.116, 7.0], [-5.565, 4.761, 7.0], [-7.174, 1.045, 7.0], [-8.112, 5.922, 7.0], [-9.721, 2.206, 7.0], [-11.33, -1.51, 7.0], [-8.783, -2.671, 7.0], [-12.269, 3.368, 7.0], [-13.878, -0.348, 7.0], [-0.469, 2.439, 7.0], [-12.94, -5.226, 7.0], [-1.408, 7.316, 7.0], [-3.017, 3.6, 7.0], [-3.956, 8.477, 7.0]]}, "structure_after_dft": {"cell_A": [[-1.877, 9.754, 0.0], [-15.018, -6.503, 0.0], [0.0, 0.0, 26.684]], "symbols": ["Hf", "Se", "Se", "Hf", "Se", "Se", "Hf", "Se", "Se", "Hf", "Se", "Se", "Hf", "Se", "Se", "Hf", "Se", "Se", "Hf", "Se", "Se", "Hf", "Se", "Se", "Hf", "Se", "Se", "Hf", "Se", "Se", "Hf", "Se", "Se", "Hf", "Se", "Se", "Hf", "Se", "Se", "Al", "Al", "Al", "Al", "Al", "Al", "Al", "Al", "Al", "Al", "Al", "Al", "Al", "Al", "Al", "Al", "Al", "Al", "Al", "Al", "Al", "Al", "Al", "Al", "Al", "Al", "Al", "Al", "Al", "Al", "Al", "Al", "Al", "Al", "Al", "Al", "Al", "Al", "Al", "Al", "Al", "Al", "Al", "Al", "Al", "Al", "Al", "Al", "Al", "Al", "Al", "Al", "Al", "Al", "Al", "Al", "Al", "Al", "Al", "Al", "Al", "Al", "Al", "Al", "Al", "Al", "Al", "Al", "Al", "Al", "Al", "Al", "Al", "Al", "Al", "Al", "Al", "Al", "Al", "Al", "Al", "Al", "Al", "Al"], "positions_A": [[-14.638, -3.438, 18.114], [-14.63, -1.271, 19.637], [-12.806, -2.337, 16.479], [-16.511, -0.195, 18.101], [-16.496, 1.968, 19.648], [-14.649, 0.931, 16.462], [-10.882, -3.421, 18.075], [-10.884, -1.236, 19.585], [-9.03, -2.346, 16.437], [-12.792, -0.142, 18.1], [-12.754, 2.01, 19.636], [-10.956, 0.937, 16.453], [-14.64, 3.079, 18.101], [-14.628, 5.251, 19.629], [-12.8, 4.187, 16.446], [-8.997, -0.186, 18.029], [-9.026, 1.994, 19.553], [-7.119, 0.886, 16.433], [-10.925, 3.119, 18.067], [-10.876, 5.268, 19.614], [-9.05, 4.167, 16.416], [-5.258, -0.204, 18.027], [-5.255, 1.96, 19.588], [-3.306, 0.874, 16.46], [-7.111, 3.04, 18.04], [-7.158, 5.217, 19.571], [-5.223, 4.112, 16.451], [-9.029, 6.331, 18.029], [-9.007, 8.494, 19.575], [-7.066, 7.367, 16.44], [-1.469, -0.231, 18.113], [-1.501, 1.959, 19.614], [0.369, 0.872, 16.478], [-3.376, 3.044, 18.068], [-3.352, 5.197, 19.638], [-1.464, 4.154, 16.47], [-5.216, 6.261, 18.105], [-5.268, 8.463, 19.593], [-3.357, 7.341, 16.467], [0.014, 0.058, 13.969], [-0.977, 4.848, 13.962], [-2.61, 1.182, 13.948], [-3.511, 6.148, 13.954], [-5.132, 2.399, 13.857], [-6.734, -1.383, 13.805], [-6.1, 7.242, 13.926], [-7.641, 3.5, 13.839], [-9.222, -0.27, 13.829], [-10.829, -4.051, 13.918], [-10.156, 4.601, 13.89], [-11.741, 0.893, 13.945], [-13.361, -2.788, 13.965], [-14.349, 2.001, 13.962], [-12.931, -5.246, 12.653], [-13.872, -0.381, 12.649], [-0.471, 2.45, 12.656], [-1.415, 7.318, 12.649], [-3.03, 3.624, 12.641], [-4.64, -0.101, 12.631], [-3.966, 8.529, 12.649], [-5.562, 4.831, 12.621], [-7.176, 1.066, 12.583], [-8.797, -2.718, 12.595], [-8.119, 5.92, 12.621], [-9.714, 2.194, 12.629], [-11.319, -1.538, 12.648], [-12.27, 3.306, 12.627], [-10.861, -3.948, 11.104], [-11.8, 0.929, 11.104], [-13.409, -2.787, 11.104], [-14.347, 2.09, 11.104], [-0.939, 4.877, 11.104], [-2.548, 1.161, 11.104], [0.0, 0.0, 11.104], [-3.486, 6.038, 11.104], [-5.095, 2.322, 11.104], [-6.704, -1.394, 11.104], [-6.034, 7.2, 11.104], [-7.643, 3.484, 11.104], [-9.252, -0.232, 11.104], [-10.191, 4.645, 11.104], [-8.783, -2.671, 9.8], [-9.721, 2.206, 9.8], [-11.33, -1.51, 9.8], [-12.269, 3.368, 9.8], [-13.878, -0.348, 9.8], [-0.469, 2.439, 9.8], [-12.94, -5.226, 9.8], [-1.408, 7.316, 9.8], [-3.017, 3.6, 9.8], [-4.626, -0.116, 9.8], [-3.956, 8.477, 9.8], [-5.565, 4.761, 9.8], [-7.174, 1.045, 9.8], [-8.112, 5.922, 9.8], [-6.704, -1.394, 8.312], [-7.643, 3.484, 8.312], [-9.252, -0.232, 8.312], [-10.191, 4.645, 8.312], [-11.8, 0.929, 8.312], [-13.409, -2.787, 8.312], [-10.861, -3.948, 8.312], [-14.347, 2.09, 8.312], [-0.939, 4.877, 8.312], [-2.548, 1.161, 8.312], [0.0, 0.0, 8.312], [-3.486, 6.038, 8.312], [-5.095, 2.322, 8.312], [-6.034, 7.2, 8.312], [-4.626, -0.116, 7.036], [-5.565, 4.761, 7.036], [-7.174, 1.045, 7.036], [-8.112, 5.922, 7.036], [-9.721, 2.206, 7.036], [-11.33, -1.51, 7.036], [-8.783, -2.671, 7.036], [-12.269, 3.368, 7.036], [-13.878, -0.348, 7.036], [-0.469, 2.439, 7.036], [-12.94, -5.226, 7.036], [-1.408, 7.316, 7.036], [-3.017, 3.6, 7.036], [-3.956, 8.477, 7.036]]}}, {"contact_thickness": "7 planes", "contact_strains": [0.0187, -0.0108], "area_A2": 158.7, "weight": 0.5, "values": {"electron_barrier_eV": null, "hole_barrier_eV": null, "work_function_of_slab_underside_eV": 4.053, "vacuum_level_change_on_adding_sheet_eV": 0.801, "rigid_work_of_separation_J_per_m2": 0.584, "spacing_between_outer_planes_A": 2.616}, "largest_force_eV_per_A": 0.008, "structure_from_learned_potential": {"cell_A": [[-1.877, 9.754, 0.0], [-15.018, -6.503, 0.0], [0.0, 0.0, 28.122]], "symbols": ["Hf", "Se", "Se", "Hf", "Se", "Se", "Hf", "Se", "Se", "Hf", "Se", "Se", "Hf", "Se", "Se", "Hf", "Se", "Se", "Hf", "Se", "Se", "Hf", "Se", "Se", "Hf", "Se", "Se", "Hf", "Se", "Se", "Hf", "Se", "Se", "Hf", "Se", "Se", "Hf", "Se", "Se", "Al", "Al", "Al", "Al", "Al", "Al", "Al", "Al", "Al", "Al", "Al", "Al", "Al", "Al", "Al", "Al", "Al", "Al", "Al", "Al", "Al", "Al", "Al", "Al", "Al", "Al", "Al", "Al", "Al", "Al", "Al", "Al", "Al", "Al", "Al", "Al", "Al", "Al", "Al", "Al", "Al", "Al", "Al", "Al", "Al", "Al", "Al", "Al", "Al", "Al", "Al", "Al", "Al", "Al", "Al", "Al", "Al", "Al", "Al", "Al", "Al", "Al", "Al", "Al", "Al", "Al", "Al", "Al", "Al", "Al", "Al", "Al", "Al", "Al", "Al", "Al", "Al", "Al", "Al", "Al", "Al", "Al", "Al", "Al", "Al", "Al", "Al", "Al", "Al", "Al", "Al", "Al", "Al", "Al", "Al", "Al", "Al", "Al"], "positions_A": [[-16.585, 3.184, 19.486], [-16.607, 5.359, 21.023], [-14.685, 4.248, 17.903], [-18.5, 6.476, 19.501], [-18.463, 8.626, 21.059], [-16.605, 7.529, 17.881], [-12.83, 3.18, 19.517], [-12.834, 5.342, 21.067], [-10.893, 4.261, 17.951], [-14.703, 6.41, 19.507], [-14.732, 8.584, 21.049], [-12.793, 7.474, 17.925], [-16.601, 9.688, 19.488], [-16.595, 11.856, 21.039], [-14.645, 10.751, 17.924], [-10.939, 6.443, 19.553], [-10.932, 8.592, 21.114], [-9.052, 7.545, 17.951], [-12.806, 9.631, 19.563], [-12.846, 11.826, 21.081], [-10.94, 10.723, 17.946], [-7.219, 6.438, 19.574], [-7.198, 8.608, 21.11], [-5.386, 7.543, 17.952], [-9.062, 9.712, 19.57], [-9.057, 11.865, 21.122], [-7.218, 10.824, 17.93], [-10.942, 12.898, 19.579], [-10.959, 15.084, 21.104], [-9.103, 14.01, 17.96], [-3.442, 6.456, 19.519], [-3.449, 8.636, 21.045], [-1.579, 7.524, 17.895], [-5.366, 9.729, 19.546], [-5.318, 11.885, 21.092], [-3.522, 10.803, 17.911], [-7.193, 12.973, 19.559], [-7.189, 15.14, 21.094], [-5.36, 14.063, 17.903], [0.044, -0.03, 15.282], [-0.934, 4.855, 15.289], [-2.498, 1.132, 15.353], [-3.432, 5.951, 15.344], [-5.086, 2.229, 15.392], [-6.753, -1.43, 15.392], [-5.972, 7.197, 15.383], [-7.619, 3.538, 15.393], [-9.278, -0.121, 15.381], [-10.912, -3.847, 15.311], [-10.275, 4.664, 15.382], [-11.871, 0.973, 15.356], [-13.416, -2.763, 15.295], [-14.391, 2.128, 15.245], [-12.94, -5.188, 14.01], [-13.895, -0.343, 14.066], [-0.46, 2.431, 14.073], [-1.418, 7.289, 14.009], [-3.026, 3.539, 14.061], [-4.629, -0.159, 14.098], [-3.933, 8.466, 14.091], [-5.547, 4.751, 14.101], [-7.179, 1.053, 14.092], [-8.806, -2.644, 14.082], [-8.119, 5.93, 14.112], [-9.732, 2.264, 14.098], [-11.334, -1.432, 14.062], [-12.294, 3.39, 14.071], [-10.861, -3.948, 12.564], [-11.8, 0.929, 12.564], [-13.409, -2.787, 12.564], [-14.347, 2.09, 12.564], [-0.939, 4.877, 12.564], [-2.548, 1.161, 12.564], [0.0, 0.0, 12.564], [-3.486, 6.038, 12.564], [-5.095, 2.322, 12.564], [-6.704, -1.394, 12.564], [-6.034, 7.2, 12.564], [-7.643, 3.484, 12.564], [-9.252, -0.232, 12.564], [-10.191, 4.645, 12.564], [-8.783, -2.671, 11.174], [-9.721, 2.206, 11.174], [-11.33, -1.51, 11.174], [-12.269, 3.368, 11.174], [-13.878, -0.348, 11.174], [-0.469, 2.439, 11.174], [-12.94, -5.226, 11.174], [-1.408, 7.316, 11.174], [-3.017, 3.6, 11.174], [-4.626, -0.116, 11.174], [-3.956, 8.477, 11.174], [-5.565, 4.761, 11.174], [-7.174, 1.045, 11.174], [-8.112, 5.922, 11.174], [-6.704, -1.394, 9.776], [-7.643, 3.484, 9.776], [-9.252, -0.232, 9.776], [-10.191, 4.645, 9.776], [-11.8, 0.929, 9.776], [-13.409, -2.787, 9.776], [-10.861, -3.948, 9.776], [-14.347, 2.09, 9.776], [-0.939, 4.877, 9.776], [-2.548, 1.161, 9.776], [0.0, 0.0, 9.776], [-3.486, 6.038, 9.776], [-5.095, 2.322, 9.776], [-6.034, 7.2, 9.776], [-4.626, -0.116, 8.314], [-5.565, 4.761, 8.314], [-7.174, 1.045, 8.314], [-8.112, 5.922, 8.314], [-9.721, 2.206, 8.314], [-11.33, -1.51, 8.314], [-8.783, -2.671, 8.314], [-12.269, 3.368, 8.314], [-13.878, -0.348, 8.314], [-0.469, 2.439, 8.314], [-12.94, -5.226, 8.314], [-1.408, 7.316, 8.314], [-3.017, 3.6, 8.314], [-3.956, 8.477, 8.314], [-2.548, 1.161, 7.0], [-3.486, 6.038, 7.0], [-5.095, 2.322, 7.0], [-6.034, 7.2, 7.0], [-7.643, 3.484, 7.0], [-9.252, -0.232, 7.0], [-6.704, -1.394, 7.0], [-10.191, 4.645, 7.0], [-11.8, 0.929, 7.0], [-13.409, -2.787, 7.0], [-10.861, -3.948, 7.0], [-14.347, 2.09, 7.0], [-0.939, 4.877, 7.0], [0.0, 0.0, 7.0]]}, "structure_after_dft": {"cell_A": [[-1.877, 9.754, 0.0], [-15.018, -6.503, 0.0], [0.0, 0.0, 28.122]], "symbols": ["Hf", "Se", "Se", "Hf", "Se", "Se", "Hf", "Se", "Se", "Hf", "Se", "Se", "Hf", "Se", "Se", "Hf", "Se", "Se", "Hf", "Se", "Se", "Hf", "Se", "Se", "Hf", "Se", "Se", "Hf", "Se", "Se", "Hf", "Se", "Se", "Hf", "Se", "Se", "Hf", "Se", "Se", "Al", "Al", "Al", "Al", "Al", "Al", "Al", "Al", "Al", "Al", "Al", "Al", "Al", "Al", "Al", "Al", "Al", "Al", "Al", "Al", "Al", "Al", "Al", "Al", "Al", "Al", "Al", "Al", "Al", "Al", "Al", "Al", "Al", "Al", "Al", "Al", "Al", "Al", "Al", "Al", "Al", "Al", "Al", "Al", "Al", "Al", "Al", "Al", "Al", "Al", "Al", "Al", "Al", "Al", "Al", "Al", "Al", "Al", "Al", "Al", "Al", "Al", "Al", "Al", "Al", "Al", "Al", "Al", "Al", "Al", "Al", "Al", "Al", "Al", "Al", "Al", "Al", "Al", "Al", "Al", "Al", "Al", "Al", "Al", "Al", "Al", "Al", "Al", "Al", "Al", "Al", "Al", "Al", "Al", "Al", "Al", "Al", "Al"], "positions_A": [[-16.576, 3.188, 19.542], [-16.605, 5.356, 21.073], [-14.691, 4.265, 17.958], [-18.49, 6.486, 19.559], [-18.46, 8.631, 21.109], [-16.594, 7.525, 17.942], [-12.83, 3.18, 19.542], [-12.824, 5.336, 21.111], [-10.897, 4.263, 17.968], [-14.691, 6.418, 19.574], [-14.729, 8.592, 21.095], [-12.806, 7.487, 17.973], [-16.594, 9.702, 19.534], [-16.586, 11.862, 21.086], [-14.647, 10.749, 17.956], [-10.951, 6.43, 19.579], [-10.931, 8.584, 21.146], [-9.054, 7.542, 17.973], [-12.806, 9.648, 19.612], [-12.844, 11.836, 21.109], [-10.944, 10.724, 17.98], [-7.218, 6.453, 19.602], [-7.196, 8.604, 21.136], [-5.37, 7.538, 17.977], [-9.076, 9.693, 19.603], [-9.062, 11.857, 21.144], [-7.214, 10.813, 17.968], [-10.946, 12.915, 19.611], [-10.956, 15.087, 21.124], [-9.096, 14.005, 17.983], [-3.443, 6.454, 19.57], [-3.451, 8.632, 21.08], [-1.575, 7.528, 17.954], [-5.358, 9.74, 19.586], [-5.319, 11.879, 21.132], [-3.506, 10.805, 17.954], [-7.203, 12.961, 19.602], [-7.194, 15.133, 21.118], [-5.35, 14.054, 17.962], [0.036, -0.026, 15.263], [-0.924, 4.856, 15.297], [-2.491, 1.133, 15.374], [-3.441, 5.959, 15.325], [-5.078, 2.235, 15.392], [-6.731, -1.431, 15.404], [-5.981, 7.195, 15.402], [-7.622, 3.525, 15.41], [-9.274, -0.146, 15.395], [-10.905, -3.874, 15.318], [-10.248, 4.656, 15.392], [-11.862, 0.961, 15.367], [-13.42, -2.768, 15.293], [-14.382, 2.114, 15.255], [-12.938, -5.198, 13.998], [-13.886, -0.346, 14.038], [-0.466, 2.43, 14.043], [-1.412, 7.291, 13.995], [-3.015, 3.548, 14.035], [-4.617, -0.152, 14.074], [-3.945, 8.46, 14.063], [-5.555, 4.741, 14.076], [-7.175, 1.041, 14.076], [-8.794, -2.656, 14.066], [-8.11, 5.925, 14.09], [-9.727, 2.246, 14.08], [-11.331, -1.452, 14.043], [-12.281, 3.381, 14.052], [-10.861, -3.948, 12.542], [-11.8, 0.929, 12.542], [-13.409, -2.787, 12.542], [-14.347, 2.09, 12.542], [-0.939, 4.877, 12.542], [-2.548, 1.161, 12.542], [0.0, 0.0, 12.542], [-3.486, 6.038, 12.542], [-5.095, 2.322, 12.542], [-6.704, -1.394, 12.542], [-6.034, 7.2, 12.542], [-7.643, 3.484, 12.542], [-9.252, -0.232, 12.542], [-10.191, 4.645, 12.542], [-8.783, -2.671, 11.152], [-9.721, 2.206, 11.152], [-11.33, -1.51, 11.152], [-12.269, 3.368, 11.152], [-13.878, -0.348, 11.152], [-0.469, 2.439, 11.152], [-12.94, -5.226, 11.152], [-1.408, 7.316, 11.152], [-3.017, 3.6, 11.152], [-4.626, -0.116, 11.152], [-3.956, 8.477, 11.152], [-5.565, 4.761, 11.152], [-7.174, 1.045, 11.152], [-8.112, 5.922, 11.152], [-6.704, -1.394, 9.763], [-7.643, 3.484, 9.763], [-9.252, -0.232, 9.763], [-10.191, 4.645, 9.763], [-11.8, 0.929, 9.763], [-13.409, -2.787, 9.763], [-10.861, -3.948, 9.763], [-14.347, 2.09, 9.763], [-0.939, 4.877, 9.763], [-2.548, 1.161, 9.763], [0.0, 0.0, 9.763], [-3.486, 6.038, 9.763], [-5.095, 2.322, 9.763], [-6.034, 7.2, 9.763], [-4.626, -0.116, 8.3], [-5.565, 4.761, 8.3], [-7.174, 1.045, 8.3], [-8.112, 5.922, 8.3], [-9.721, 2.206, 8.3], [-11.33, -1.51, 8.3], [-8.783, -2.671, 8.3], [-12.269, 3.368, 8.3], [-13.878, -0.348, 8.3], [-0.469, 2.439, 8.3], [-12.94, -5.226, 8.3], [-1.408, 7.316, 8.3], [-3.017, 3.6, 8.3], [-3.956, 8.477, 8.3], [-2.548, 1.161, 6.981], [-3.486, 6.038, 6.981], [-5.095, 2.322, 6.981], [-6.034, 7.2, 6.981], [-7.643, 3.484, 6.981], [-9.252, -0.232, 6.981], [-6.704, -1.394, 6.981], [-10.191, 4.645, 6.981], [-11.8, 0.929, 6.981], [-13.409, -2.787, 6.981], [-10.861, -3.948, 6.981], [-14.347, 2.09, 6.981], [-0.939, 4.877, 6.981], [0.0, 0.0, 6.981]]}}], "notes_on_the_results": {"why_null": "Values of electron_barrier_eV and hole_barrier_eV that aren't known to be sound are left out."}, "run_times": ["starting structure from the learned potential PET-MAD, 2 runs (123 to 137 atoms): 66 to 79 s each on 16 vCPUs (AMD EPYC).", "r²SCAN+rVV10 relaxation in our DFT code, 2 runs (123 to 137 atoms): 213 to 267 s each on 60 vCPUs (AMD EPYC).", "r²SCAN+rVV10 single point in our DFT code, 2 runs (123 to 137 atoms): 175 to 240 s each on 60 vCPUs (AMD EPYC).", "r²SCAN+rVV10 single points on the whole and its two parts in our DFT code, 2 runs (123 to 137 atoms): 251 to 266 s each on 60 vCPUs (AMD EPYC).", "single point in r²SCAN+rVV10, in our DFT code, 2 runs (84 to 98 atoms): 32 to 73 s each on 16 vCPUs (AMD EPYC)."]}